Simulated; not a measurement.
{"formula": "Sr2Pd", "space_group": "Pnma", "property": "surface energy and work function", "of": {"face": "(1 0 1)", "terminations": ["Sr, with Sr at 1.02 Å beneath it as cut", "Pd, with Sr at 0.62 Å beneath it as cut"]}, "method": {"name": "r²SCAN on a slab", "program": "dft", "known_error": "In our r²SCAN tests, work functions were 0.2 eV too low on average and up to 0.7 (37 faces of 16 crystals), and five elements' mean surface energies within 21% of measurement; compounds' are untested."}, "notes": ["The surface stress is rough: in our test on one face of a metal, it went from 0.8 to 1.9 N/m with the mesh and the thickness.", "The cut breaks 16.2 Sr–Pd (3.11 to 3.67 Å) and 16.2 Sr–Sr (3.70 to 4.09 Å) bonds per nm², for the two new faces together.", "The slab's two sides differ, so its energy and stress are their means, and any pair of numbers is in the order of the terminations.", "The slab is bare and stoichiometric. A learned potential (PET-OMat) chose its cut and starting positions, from which r²SCAN relaxed it, with its middle held. A reconstruction may have been missed, and no other thickness was tried."], "caution": "Some of these results are doubtful; see the notes after them.", "structure": {"cell": {"a": 8.36, "b": 4.778, "c": 9.829}, "sites": [["Sr", "4c", 0.0189, 0.25, 0.1675], ["Sr", "4c", 0.1489, 0.25, 0.5685], ["Pd", "4c", 0.2611, 0.25, 0.8804]], "relaxed_in": "r²SCAN", "starting_structure": "a calculated one from the Materials Project", "slab": {"atoms": 24, "thickness_A": 12.7, "surface_cell": {"a": 4.78, "b": 12.9, "gamma": 90.0}}}, "values": {"mean_surface_energy_J_per_m2": 0.46, "work_function_eV": [2.54, 2.46], "mean_tensile_surface_stress_averaged_over_directions_N_per_m": 1.1, "outer_atoms_move_out_from_slab_middle_A": [{"Sr": 0.37}, {"Pd": -1.28}]}, "ground_state": {"method": "r²SCAN", "program": "dft", "energy_above_hull_meV_per_atom": 51, "magnetic_order": "none"}, "notes_on_the_results": {"notes": ["Relaxing forms new Sr–Pd bonds of 3.38 Å in place of severed ones.", "It moves Pd atoms by up to 1.8 Å, so the values are of a face that has rearranged, and may no longer end as it was cut.", "Another cut of this face gives 0.4 J/m², as the mean of its two sides.", "The remaining notes are on the crystal's structure and ground state.", "Another structure of this formula, one from Alexandria in space group C2/m, lies 39 meV per atom below the crystal."]}, "run_times": {"this_property": ["The learned potential PET-OMat, first guess at the structure, which DFT may not use (12 atoms): 11 s on 4 vCPUs (AMD EPYC).", "The learned potential PET-OMat, screening and relaxations of candidate slabs, 3 runs (at most 112 atoms): from 36 s (1 face) to 5.7 min (13 faces) on 16 vCPUs (AMD EPYC), summing to 7.2 min.", "r²SCAN relaxation in a fixed cell, 6 runs (24 atoms, cell with vacuum): from 39 s (32 k-points, 4 steps) to 64 s (40 k-points, 6 steps) on 16 vCPUs (AMD EPYC), summing to 5.1 min.", "r²SCAN single point, 9 runs: from 19 s (12 atoms, 588 k-points) to 59 s (24 atoms, 60 k-points, cell with vacuum) on 16 vCPUs (AMD EPYC), summing to 5.8 min.", "Together these used 4.8 vCPU-hours.", "These runs were for 6 cuts of its faces together."]}}